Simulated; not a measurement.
{"material": "amorphous SiO₂/largely crystalline HfO₂ with an oxide layer of 50% Nd and 50% Sc, at 3.6×10¹⁴ cations/cm²", "family": "thinner and thicker dipole layers between amorphous silica and largely crystalline hafnia", "design": {"dopant": "Sc", "codopant": "Nd", "share": 50, "cations": 4}, "added_cations_1e14_per_cm2": {"Nd": 1.81, "Sc": 1.81}, "method": "Learned potentials made this structure. NEP89 quenched the two films, and PET-MAD relaxed them, and then, with every mass set to 25 u, melted the middle of the stack at 5000 K, held it at 3200 K for 4.5 ps, cooled it to 1400 K in 9 ps and then to 100 K, and relaxed it. r²SCAN in our DFT code at 500 eV (PAW, Γ point, dipole correction) then relaxed it for up to 12 steps, towards 0.12 eV/Å. Atoms tagged 0 stayed where the potentials put them, and those tagged 2 moved as one body. The undoped stacks' and crystalline oxides' values were calculated beforehand in our DFT code, with the same PAW files. A threshold shift is the vacuum step of a blank, which is the same stack with a layer of HfO₂, less this stack's. The learned potential is poor for open 4f shells, so it melted La in place of Nd, and only the DFT relaxation tells the two apart. There Nd is trivalent, with its 4f electrons held in the core, so their levels are left out of the gap. The blank's layer has as many cations as this one. What HSE06 adds to the blank is taken from a blank with eight. No cell was tested for whether bonds still join the silica to the hafnia.", "check_against_measurements": "At this dose the method failed its check. With La, Al and Y, mean shifts from the blank were 0.165 V off, where predicting no shift gives 0.166, though the three came out in the measured order. From the stack with no layer, which wasn't the check's zero, they were 0.05 V off. The measured values were interpolated or scaled from other doses, and the other elements and quantities are unchecked at this one. No measured shift was compared for Nd. Measured with Sc alone, in other stacks: −0.05 V for a whole film of its oxide, with fixed charge taken out (Adachi et al., ECS Transactions 11(4), 157, 2007).", "limits": "There is no silicon channel, gate metal or fixed charge, and the layer was put at the interface by hand. The potentials have no explicit long-range electrostatics. PET-MAD's energies favour large dipoles more than r²SCAN's do, so it probably exaggerates differences between layers. The slab's free faces can set its gap. The melt's height is fixed by an assumed volume for each oxide, which the added thickness mostly repeats.", "note": "This is one small glass. Its step scatters from glass to glass by 0.6 to 1.2 V, depending on the layer, so only the mean of many is a prediction. A state's shares are as our DFT code divides it among the atoms, and another division would give other shares.", "caution": "Some of these results are doubtful; see the notes after them.", "zero_of_the_shifts": "The blank only adds HfO₂ to HfO₂, which should shift nothing, yet its vacuum step lies 0.21 ± 0.05 V from that of the stack with no layer, for an unknown cause. So the zero of these shifts is unsure by about that much, and those from the blank were mostly more negative than the measured ones.", "threshold_shift_of_all_cells_V": {"mean": -0.239, "standard_error": 0.07, "cells": 127, "mean_from_the_stack_with_no_layer": -0.028}, "r2SCAN": {"vacuum_step_hafnia_less_silica_eV": -0.694, "slab_gap_eV": 3.993, "highest_filled_state_shares": {"O": 0.96, "Si": 0.0, "Hf": 0.04, "Sc": 0.0, "Nd": 0.0}, "lowest_empty_state_shares": {"O": 0.27, "Si": 0.02, "Hf": 0.1, "Sc": 0.61, "Nd": 0.01}, "threshold_shift_V": -1.188, "largest_force_left_eV_per_angstrom": 0.108, "dopants": {"Nd": {"effective_coordination_number": 5.3, "oxygen_bond_angstrom": 2.424, "share_of_its_oxygens_on_Si": 0.85, "share_of_its_oxygens_on_Hf": 0.46}, "Sc": {"effective_coordination_number": 4.65, "oxygen_bond_angstrom": 2.077, "share_of_its_oxygens_on_Si": 0.56, "share_of_its_oxygens_on_Hf": 0.44}}, "Si_O_Si_bridges": 39, "oxygens_on_one_Si": 18, "O_O_bonds": 0}, "structure_from_the_learned_potentials": {"cell_angstrom": [10.5, 10.5, 28.0], "elements": "O O Si O O O O Si O O O Si O O O Si O Si Si O O O O O O O Si O Si Si O O O Si O O Si O Si O Si O O O O Si O O Si O Si O O O O Si O O Si O O Si Si O O Si Si O Si Si O O O Hf O Hf O Hf Hf Hf Hf Hf O O O O O Hf O O O O O O O Hf O Hf O Hf O Hf O O Hf O Hf O Hf O O O Hf O O O O Hf O O O O O Hf O Hf Hf O O O Hf O Hf O O O O Hf O Hf O O O O Sc O Nd O Nd O Sc O O O", "tags": "0111011001111001111101001101100101010000011001100000110001111011000011011112221212222212111212112221222111221211112221221212112112111111222221211111111111", "positions_angstrom": [[8.967, 6.445, 8.372], [7.426, 0.668, 12.871], [4.155, 3.535, 12.7], [5.256, 3.727, 13.976], [9.405, 0.626, 8.258], [8.757, 7.031, 12.778], [9.478, 5.259, 10.613], [9.169, 3.607, 6.503], [5.308, 5.463, 5.544], [5.852, 6.348, 14.802], [6.673, 8.615, 12.794], [7.371, 7.355, 12.018], [0.991, 7.828, 11.326], [7.286, 8.563, 8.136], [1.901, 3.538, 7.785], [8.02, 1.26, 11.395], [8.439, 10.391, 10.612], [2.033, 4.293, 9.204], [9.654, 10.248, 9.57], [2.768, 9.394, 9.812], [4.008, 9.13, 7.624], [3.646, 4.638, 9.257], [6.119, 5.39, 7.977], [0.86, 5.498, 9.045], [5.265, 10.464, 11.49], [9.331, 2.282, 14.529], [3.455, 10.267, 8.62], [7.697, 4.356, 14.659], [1.576, 9.303, 10.903], [6.698, 5.622, 6.425], [3.082, 10.198, 5.463], [0.529, 0.007, 10.397], [2.336, 0.606, 7.796], [6.119, 10.145, 12.816], [7.866, 4.524, 6.078], [9.269, 2.184, 11.598], [9.377, 0.523, 6.631], [7.292, 7.122, 6.069], [1.704, 3.716, 6.182], [3.676, 7.601, 5.329], [1.979, 0.696, 6.201], [4.813, 6.696, 10.05], [6.244, 6.204, 12.092], [3.804, 6.419, 7.509], [4.608, 0.813, 9.143], [1.364, 0.204, 15.606], [6.779, 1.843, 10.502], [8.884, 2.026, 6.179], [8.414, 7.812, 9.046], [9.402, 3.874, 8.088], [4.685, 5.792, 8.7], [0.396, 0.261, 6.054], [1.638, 3.424, 10.507], [2.923, 2.84, 13.462], [2.661, 4.949, 5.619], [9.754, 5.168, 8.993], [0.123, 4.007, 5.821], [10.159, 4.532, 13.263], [6.147, 4.802, 14.947], [3.903, 7.582, 12.452], [7.719, 7.647, 10.481], [7.172, 8.71, 6.502], [9.254, 3.886, 14.48], [4.53, 2.499, 11.468], [8.358, 9.813, 6.133], [4.127, 9.036, 6.008], [3.829, 6.07, 5.926], [2.122, 2.226, 5.625], [4.679, 6.393, 11.657], [5.241, 1.322, 10.584], [5.762, 9.239, 5.836], [9.754, 8.704, 9.133], [10.019, 4.564, 15.8], [5.66, 5.636, 18.482], [1.836, 9.847, 16.956], [3.854, 9.436, 21.136], [0.353, 5.555, 22.616], [2.102, 1.6, 22.24], [3.399, 8.424, 17.311], [7.35, 4.192, 21.146], [5.62, 0.273, 18.365], [2.103, 6.852, 22.244], [9.093, 5.603, 20.665], [7.355, 8.0, 22.671], [9.09, 0.352, 20.653], [0.352, 7.998, 22.667], [3.724, 9.622, 19.012], [0.352, 4.189, 21.142], [7.376, 9.53, 18.904], [3.93, 4.394, 18.965], [3.83, 1.365, 17.863], [5.605, 8.322, 20.856], [1.48, 1.758, 16.146], [2.101, 5.602, 20.661], [0.61, 4.453, 18.89], [2.573, 8.477, 13.624], [7.35, 2.747, 22.669], [7.352, 9.438, 21.136], [9.099, 3.076, 20.853], [8.109, 8.422, 17.238], [9.101, 8.322, 20.852], [0.351, 9.437, 21.138], [7.347, 0.305, 22.611], [0.581, 1.869, 18.69], [10.359, 6.209, 12.1], [0.302, 9.886, 19.09], [9.098, 1.602, 22.239], [5.6, 3.076, 20.855], [0.628, 6.364, 15.916], [5.604, 5.604, 20.663], [5.265, 10.224, 14.158], [4.016, 6.874, 18.392], [0.498, 3.312, 17.221], [7.225, 1.572, 18.888], [3.854, 0.302, 22.609], [2.104, 3.073, 20.85], [0.352, 2.746, 22.662], [9.269, 0.811, 18.686], [5.599, 0.353, 20.651], [3.853, 7.997, 22.667], [6.182, 1.443, 16.582], [2.102, 8.323, 20.852], [9.618, 7.305, 16.644], [5.604, 6.851, 22.249], [6.762, 7.003, 17.602], [2.073, 0.538, 18.633], [5.6, 1.598, 22.239], [5.841, 4.356, 16.542], [7.115, 4.315, 18.957], [0.344, 0.305, 22.609], [7.19, 2.963, 17.487], [1.113, 7.092, 14.062], [2.335, 5.536, 18.55], [9.033, 10.378, 16.976], [0.064, 10.277, 14.778], [5.227, 9.326, 16.92], [7.349, 5.556, 22.627], [9.101, 6.853, 22.248], [3.849, 2.745, 22.669], [3.852, 4.189, 21.143], [2.099, 0.35, 20.656], [3.934, 5.005, 12.062], [3.852, 5.555, 22.618], [1.708, 7.168, 17.414], [8.704, 0.35, 15.076], [1.898, 4.737, 16.675], [0.949, 2.1, 12.171], [9.091, 2.573, 17.333], [4.126, 1.683, 15.459], [3.581, 8.004, 15.32], [5.711, 8.334, 15.092], [2.645, 10.426, 14.66], [2.065, 9.963, 12.294], [7.572, 9.044, 15.418]]}, "structure_after_r2SCAN": {"cell_angstrom": [10.5, 10.5, 28.0], "elements": "O O Si O O O O Si O O O Si O O O Si O Si Si O O O O O O O Si O Si Si O O O Si O O Si O Si O Si O O O O Si O O Si O Si O O O O Si O O Si O O Si Si O O Si Si O Si Si O O O Hf O Hf O Hf Hf Hf Hf Hf O O O O O Hf O O O O O O O Hf O Hf O Hf O Hf O O Hf O Hf O Hf O O O Hf O O O O Hf O O O O O Hf O Hf Hf O O O Hf O Hf O O O O Hf O Hf O O O O Sc O Nd O Nd O Sc O O O", "tags": "0111011001111001111101001101100101010000011001100000110001111011000011011112221212222212111212112221222111221211112221221212112112111111222221211111111111", "positions_angstrom": [[8.967, 6.445, 8.372], [7.495, 0.66, 12.802], [4.143, 3.508, 12.637], [5.304, 3.616, 13.859], [9.405, 0.626, 8.258], [8.816, 6.971, 12.759], [9.468, 5.256, 10.6], [9.169, 3.607, 6.503], [5.308, 5.463, 5.544], [6.032, 6.209, 14.658], [6.721, 8.581, 12.724], [7.433, 7.297, 11.998], [1.042, 7.856, 11.323], [7.286, 8.563, 8.136], [1.901, 3.538, 7.785], [8.046, 1.286, 11.322], [8.421, 10.384, 10.571], [2.031, 4.29, 9.208], [9.655, 10.243, 9.559], [2.76, 9.384, 9.777], [4.008, 9.13, 7.624], [3.642, 4.646, 9.254], [6.119, 5.39, 7.977], [0.86, 5.498, 9.045], [5.325, 10.462, 11.448], [9.624, 2.131, 14.269], [3.455, 10.267, 8.62], [7.794, 4.1, 14.449], [1.588, 9.33, 10.875], [6.698, 5.622, 6.425], [3.082, 10.198, 5.463], [0.521, 0.022, 10.398], [2.336, 0.606, 7.796], [6.198, 10.129, 12.751], [7.866, 4.524, 6.078], [9.3, 2.202, 11.467], [9.377, 0.523, 6.631], [7.292, 7.122, 6.069], [1.704, 3.716, 6.182], [3.676, 7.601, 5.329], [1.979, 0.696, 6.201], [4.848, 6.7, 10.023], [6.305, 6.147, 12.03], [3.804, 6.419, 7.509], [4.608, 0.813, 9.143], [1.517, 0.034, 15.435], [6.788, 1.873, 10.463], [8.884, 2.026, 6.179], [8.414, 7.812, 9.046], [9.402, 3.874, 8.088], [4.685, 5.792, 8.7], [0.396, 0.261, 6.054], [1.65, 3.426, 10.51], [2.912, 2.822, 13.405], [2.661, 4.949, 5.619], [9.754, 5.168, 8.993], [0.123, 4.007, 5.821], [10.289, 4.46, 13.154], [6.273, 4.652, 14.784], [3.995, 7.598, 12.363], [7.749, 7.638, 10.475], [7.172, 8.71, 6.502], [9.383, 3.726, 14.315], [4.509, 2.488, 11.402], [8.358, 9.813, 6.133], [4.127, 9.036, 6.008], [3.829, 6.07, 5.926], [2.122, 2.226, 5.625], [4.739, 6.368, 11.619], [5.261, 1.326, 10.556], [5.762, 9.239, 5.836], [9.762, 8.701, 9.123], [10.071, 4.39, 15.673], [5.822, 5.434, 18.264], [1.933, 9.618, 16.746], [4.008, 9.22, 20.893], [0.506, 5.338, 22.373], [2.255, 1.383, 21.996], [3.523, 8.218, 17.105], [7.503, 3.976, 20.903], [5.745, 0.077, 18.122], [2.256, 6.635, 22.001], [9.246, 5.386, 20.421], [7.508, 7.784, 22.427], [9.244, 0.135, 20.41], [0.506, 7.781, 22.423], [3.85, 9.425, 18.774], [0.505, 3.972, 20.898], [7.578, 9.365, 18.648], [4.078, 4.178, 18.726], [3.946, 1.149, 17.611], [5.758, 8.105, 20.612], [1.622, 1.562, 16.01], [2.255, 5.385, 20.417], [0.744, 4.254, 18.671], [2.602, 8.42, 13.489], [7.503, 2.531, 22.425], [7.505, 9.222, 20.893], [9.252, 2.859, 20.609], [8.264, 8.223, 17.007], [9.255, 8.105, 20.609], [0.504, 9.221, 20.894], [7.5, 0.089, 22.367], [0.675, 1.668, 18.497], [10.433, 6.181, 12.061], [0.442, 9.668, 18.85], [9.251, 1.385, 21.995], [5.754, 2.859, 20.611], [0.758, 6.142, 15.713], [5.757, 5.388, 20.419], [5.376, 10.206, 14.104], [4.173, 6.649, 18.128], [0.595, 3.111, 17.031], [7.354, 1.377, 18.669], [4.007, 0.086, 22.366], [2.257, 2.856, 20.606], [0.506, 2.529, 22.418], [9.378, 0.584, 18.453], [5.753, 0.136, 20.407], [4.006, 7.78, 22.423], [6.282, 1.26, 16.383], [2.256, 8.106, 20.609], [9.768, 7.113, 16.402], [5.757, 6.635, 22.006], [6.961, 6.794, 17.436], [2.172, 0.34, 18.405], [5.753, 1.382, 21.996], [5.979, 4.19, 16.362], [7.28, 4.105, 18.732], [0.497, 0.088, 22.366], [7.324, 2.754, 17.272], [1.202, 6.939, 13.888], [2.492, 5.317, 18.31], [9.262, 10.151, 16.726], [0.266, 10.09, 14.53], [5.393, 9.079, 16.744], [7.502, 5.339, 22.383], [9.254, 6.636, 22.005], [4.002, 2.528, 22.425], [4.006, 3.972, 20.9], [2.253, 0.133, 20.413], [3.958, 5.006, 12.042], [4.005, 5.338, 22.375], [1.857, 6.943, 17.185], [8.891, 0.159, 14.881], [2.018, 4.498, 16.452], [0.952, 2.065, 12.14], [9.203, 2.302, 17.047], [4.224, 1.565, 15.283], [3.69, 7.882, 15.106], [5.811, 8.22, 14.9], [2.836, 10.318, 14.535], [2.124, 10.009, 12.229], [7.709, 8.902, 15.214]]}, "notes_on_the_results": {"known_limit": "Where our DFT code holds a lanthanide's 4f shell in the core, it uses pslibrary's PAW files with an added f projector. That projector was set by agreement with VASP, so a repeat in VASP isn't wholly independent. "}, "run_times": ["melt and quench of 2 cells with the learned potential PET-MAD, 64 runs (154 atoms): 2,997 to 4,966 s each on 4 vCPUs (AMD EPYC, Intel Xeon).", "r²SCAN relaxation in our DFT code, 128 runs (154 atoms): 98 to 805 s each on 16 vCPUs (AMD EPYC, Intel Xeon).", "HSE06 single point in our DFT code, 4 runs (154 atoms): 372 to 585 s each on 16 vCPUs (AMD EPYC)."]}